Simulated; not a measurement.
{"formula": "Sr2InGaN", "space_group": "P2_1/m", "property": "electric field gradients and quadrupole couplings", "method": {"name": "r²SCAN+rVV10", "program": "dft", "known_error": "In our tests on 74 crystals, 83 quadrupole couplings of various elements lay typically 10% from the measured ones, and within 25% four times in five, though small ones can be far off."}, "notes": ["The gradients are for atoms at rest. Vzz is the tensor's principal value of largest size. A coupling is the size of eQVzz/h, for the isotope's tabulated quadrupole moment Q (Stone, IAEA, INDC(NDS)-0833, 2021). A site's number counts its element's sites in the structure's order.", "Spin–orbit coupling is left out, which can move the gradients at and beside In. In our tests it moved some heavy elements' by next to nothing, and Bi's in Bi₂Se₃ by over half."], "caution": "Some of these results are doubtful; see the notes after them.", "structure": {"cell": {"a": 7.357, "b": 3.993, "c": 9.223, "beta": 109.07}, "sites": [["Sr", "2e", 0.1911, 0.25, 0.4678], ["Sr", "2e", 0.188, 0.25, 0.8676], ["In", "2e", 0.6929, 0.25, 0.8015], ["Ga", "2e", 0.5595, 0.25, 0.2657], ["N", "2e", 0.8295, 0.25, 0.3355]], "relaxed_in": "r²SCAN+rVV10", "starting_structure": "a calculated one from the Alexandria database"}, "values": {"sites": {"Sr1": {"Vzz_1e21_V_per_m2": -2.01, "asymmetry": 0.53, "isotope": "87Sr", "quadrupole_coupling_size_MHz": 14.8, "highest_NQR_line_MHz": 2.42}, "Sr2": {"Vzz_1e21_V_per_m2": 3.14, "asymmetry": 0.33, "isotope": "87Sr", "quadrupole_coupling_size_MHz": 23.1, "highest_NQR_line_MHz": 3.82}, "In": {"Vzz_1e21_V_per_m2": -15.6, "asymmetry": 0.9, "isotope": "115In", "quadrupole_coupling_size_MHz": 291, "highest_NQR_line_MHz": 45.1}, "Ga": {"Vzz_1e21_V_per_m2": -14.9, "asymmetry": 0.54, "Vzz_axis": "towards a neighbouring N", "isotope": "69Ga", "quadrupole_coupling_size_MHz": 61.5, "highest_NQR_line_MHz": 32.2}, "N": {"Vzz_1e21_V_per_m2": 1.66, "asymmetry": 0.57, "isotope": "14N", "quadrupole_coupling_size_MHz": 0.821, "highest_NQR_line_MHz": 0.733}}}, "ground_state": {"method": "r²SCAN+rVV10", "program": "dft", "energy_above_hull_meV_per_atom": 54, "magnetic_order": "none"}, "notes_on_the_results": {"notes": ["By Löwdin's projections, Ga's p orbital along the axis of Vzz holds 0.65 electrons, and the two across it 0.65 each on average. These counts move charge from anions to cations, so they compare only between sites with like neighbours, and to about 0.03 electron. In our tests an imbalance of under 0.2 electron followed the gradient poorly.", "At Sr1, Sr2, In and N, a coarser mesh of k-points may change the gradient by up to a quarter, or by 0.04 × 10²¹ V/m² where it is small.", "Where the asymmetry is near 1, Vzz's sign and axis say little."]}, "run_times": {"this_property": ["r²SCAN+rVV10 single point with electric field gradients, 2 runs (10 atoms): 21 s (756 k-points) and 40 s (1,512 k-points) on 16 vCPUs (AMD EPYC).", "r²SCAN+rVV10 single point (10 atoms, 360 k-points): 18 s on 16 vCPUs (AMD EPYC).", "Together these used 21 vCPU-minutes."]}}